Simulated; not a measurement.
{"formula": "ThWO4(TeO3)", "space_group": "P2_1/c", "property": "electric field gradients and quadrupole couplings", "method": {"name": "r²SCAN", "program": "dft", "known_error": "In our tests on 74 crystals, 83 quadrupole couplings of various elements lay typically 10% from the measured ones, and within 25% four times in five, though small ones can be far off."}, "notes": ["The gradients are for atoms at rest. Vzz is the tensor's principal value of largest size. A coupling is the size of eQVzz/h, for the isotope's tabulated quadrupole moment Q (Stone, IAEA, INDC(NDS)-0833, 2021). A site's number counts its element's sites in the structure's order.", "Spin–orbit coupling is left out, which can move the gradients at and beside Th, W and Te. In our tests it moved some heavy elements' by next to nothing, and Bi's in Bi₂Se₃ by over half.", "We haven't compared a gradient at Th and W with measurement, so the known error doesn't cover it.", "The remaining notes are on the crystal's structure and ground state.", "In a wide-gap oxide of Ti, V, Nb, Ta, Mo or W, the gap in r²SCAN is typically 0 to 15% below the measured edge of absorption, by our tests."], "caution": "Some of these results are doubtful; see the notes after them.", "values": {"sites": {"Th": {"Vzz_1e21_V_per_m2": 28.2, "asymmetry": 0.82, "isotope": "229Th", "quadrupole_coupling_size_MHz": 2119, "highest_NQR_line_MHz": 577}, "W": {"Vzz_1e21_V_per_m2": 28.6, "asymmetry": 0.08}, "Te": {"Vzz_1e21_V_per_m2": -52.3, "asymmetry": 0.21}, "O1": {"Vzz_1e21_V_per_m2": -4.22, "asymmetry": 0.6, "Vzz_axis": "along a", "isotope": "17O", "quadrupole_coupling_size_MHz": 2.61, "highest_NQR_line_MHz": 0.737}, "O2": {"Vzz_1e21_V_per_m2": 9.63, "asymmetry": 0.05, "Vzz_axis": "towards a neighbouring Te", "isotope": "17O", "quadrupole_coupling_size_MHz": 5.96, "highest_NQR_line_MHz": 1.79}, "O3": {"Vzz_1e21_V_per_m2": 3.53, "asymmetry": 0.95, "Vzz_axis": "at 82° to its shortest bond (to W)", "isotope": "17O", "quadrupole_coupling_size_MHz": 2.18, "highest_NQR_line_MHz": 0.583}, "O4": {"Vzz_1e21_V_per_m2": 2.76, "asymmetry": 0.68, "Vzz_axis": "at 19° to its shortest bond (to W)", "isotope": "17O", "quadrupole_coupling_size_MHz": 1.71, "highest_NQR_line_MHz": 0.476}, "O5": {"Vzz_1e21_V_per_m2": 1.88, "asymmetry": 0.91, "Vzz_axis": "towards a neighbouring W", "isotope": "17O", "quadrupole_coupling_size_MHz": 1.16, "highest_NQR_line_MHz": 0.312}, "O6": {"Vzz_1e21_V_per_m2": 9.38, "asymmetry": 0.06, "Vzz_axis": "towards a neighbouring Te", "isotope": "17O", "quadrupole_coupling_size_MHz": 5.81, "highest_NQR_line_MHz": 1.74}, "O7": {"Vzz_1e21_V_per_m2": 9.67, "asymmetry": 0.04, "Vzz_axis": "towards a neighbouring Te", "isotope": "17O", "quadrupole_coupling_size_MHz": 5.99, "highest_NQR_line_MHz": 1.8}}}, "structure": {"cell": {"a": 4.129, "b": 8.567, "c": 15.392, "beta": 92.88}, "sites": [["Th", "4e", 0.0037, 0.1373, 0.2752], ["W", "4e", 0.1046, 0.151, 0.5548], ["Te", "4e", 0.4167, 0.575, 0.6074], ["O", "4e", 0.003, 0.0868, 0.4357], ["O", "4e", 0.0078, 0.096, 0.848], ["O", "4e", 0.0281, 0.1477, 0.0405], ["O", "4e", 0.0374, 0.1366, 0.6758], ["O", "4e", 0.4726, 0.6458, 0.9449], ["O", "4e", 0.4909, 0.7333, 0.1688], ["O", "4e", 0.4934, 0.0699, 0.1991]], "relaxed_in": "r²SCAN", "starting_structure": "a measured one from the Crystallography Open Database"}, "ground_state": {"method": "r²SCAN", "program": "dft", "energy_above_hull_meV_per_atom": 0, "magnetic_order": "none"}, "notes_on_the_results": {"notes": ["By Löwdin's projections, O2's p orbital along the axis of Vzz holds 1.50 electrons, and the two across it 1.75 each on average; O6's p orbital along the axis of Vzz holds 1.49 electrons, and the two across it 1.73 each on average; O7's p orbital along the axis of Vzz holds 1.47 electrons, and the two across it 1.75 each on average. These counts move charge from anions to cations, so they compare only between sites with like neighbours, and to about 0.03 electron. In our tests such counts followed large changes of a gradient, but not always those of about 10%.", "Where the asymmetry is near 1, Vzz's sign and axis say little."]}, "run_times": {"this_property": ["r²SCAN single point with electric field gradients (40 atoms, 80 k-points): 26 s on 16 vCPUs (AMD EPYC).", "r²SCAN single point (40 atoms, 80 k-points): 35 s on 16 vCPUs (AMD EPYC).", "Together these used 16 vCPU-minutes."]}}